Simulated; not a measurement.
{"material": "amorphous La₁O₀.₉₁N₀.₃₉ on 4H-SiC", "family": "amorphous insulators on GaN and silicon carbide", "design": {"channel": "4H-SiC", "host": "La", "guest": null, "share": 0.3, "nitrogen": 0.3}, "what": "one cell of amorphous La₁O₀.₉₁N₀.₃₉", "formula": "La40N16O36", "method": "Quenched from the melt with the learned potential PET-MAD, which also gave the vibrations, and relaxed with its cell in r²SCAN (our DFT code). The gap with vibrations is from one snapshot, so its difference from the gap at rest is noisy. A gap is at Γ. It passes over one filled level for every 20 anions, and up to as many empty ones that are spread over fewer than ten atoms. The optical permittivity is from r²SCAN in VASP.", "check_against_measurements": {"summary": "Barriers for holes were compared with 18 photoemission values from three groups, mostly of simple oxides on GaN. A change of insulator within one group's values was 0.63 eV off, against 1.03 eV for predicting no change, but among the metal oxides alone it was hardly better than predicting no change. Barriers for electrons failed the same check (1.6 eV off, no better than no change), and oxynitrides, the interface's own dipole and the other properties are unchecked.", "properties": {"barrier for holes": {"bar": "missed, with an error in a change of 0.63 eV, where 0.5 was allowed and predicting no change gives 1.03", "least_change_taken_as_resolved": "0.65 eV"}}, "failed": {"barrier for electrons": "an error in a change of 1.63 eV, against a bar of 0.50 and 1.60 for predicting no change"}}, "known_limit": "Against 12 measured cases on GaN and SiC, ten of this method's conduction edges were within about 0.8 eV, as often high as low. MgO's was about 3 eV too low, and that of an oxide of Al and Ti 1.5 eV too high. So a change in the barrier for electrons between insulators was no better than predicting none.", "caveats": ["By our own rule, a cell is partly crystallised if its cations' strongest Bragg peak is over half a perfect crystal's. Glassy ones have 0.15 to 0.4 of it, and some lie between.", "The hybrid's gaps of these glasses can miss those of real films by about 2 eV either way. Silica's is 9.9 eV against a measured 8.9 (Afanas'ev and Stesmans, 2000), and MgO's barriers on GaN are 2.3 eV for holes and 0.1 for electrons, against a measured 1.2 and 2.8 (Supardan and colleagues, 2019)."], "quench_ps": 13.8, "partly_crystallised": true, "density_g_cm3": 5.664, "optical_permittivity_zz": 4.98, "gap_ev": {"r2scan": 1.754, "hse06": 2.424, "dielectric_dependent_pbe0": 2.814, "dielectric_dependent_pbe0_with_vibrations": 2.768}, "cations": {"La": {"anions_around": 5.275, "median_bond_angstrom": 2.441}}, "largest_force_left_ev_angstrom": 0.053, "structure_from_learned_potential": {"lattice_angstrom": [[12.311, 0.0, 0.0], [0.0, 12.311, 0.0], [0.0, 0.0, 12.311]], "sites_fractional": [["La", 0.1066, 0.8044, 0.1722], ["La", 0.8512, 0.9483, 0.1517], ["N", 0.5108, 0.9997, 0.0311], ["N", 0.0948, 0.3671, 0.6997], ["La", 0.3742, 0.8577, 0.964], ["O", 0.7162, 0.8246, 0.0611], ["La", 0.3298, 0.8702, 0.4131], ["O", 0.6316, 0.5585, 0.7752], ["La", 0.1575, 0.1332, 0.1489], ["La", 0.6459, 0.1554, 0.1246], ["O", 0.3812, 0.5197, 0.0514], ["N", 0.4086, 0.7962, 0.7887], ["La", 0.4141, 0.4235, 0.4053], ["La", 0.4963, 0.9267, 0.6517], ["O", 0.0905, 0.2666, 0.2558], ["N", 0.5146, 0.5413, 0.2826], ["O", 0.2421, 0.0362, 0.3216], ["La", 0.8987, 0.1226, 0.8902], ["N", 0.3227, 0.3036, 0.5294], ["N", 0.7396, 0.272, 0.5416], ["La", 0.676, 0.4456, 0.5886], ["N", 0.6877, 0.0143, 0.2496], ["O", 0.5627, 0.0707, 0.5346], ["N", 0.7367, 0.5142, 0.4241], ["N", 0.2391, 0.7437, 0.0477], ["O", 0.1604, 0.1421, 0.5154], ["N", 0.1194, 0.6673, 0.7915], ["O", 0.0419, 0.6469, 0.2734], ["La", 0.7076, 0.1036, 0.4181], ["O", 0.5165, 0.2783, 0.0484], ["La", 0.3562, 0.1384, 0.4454], ["La", 0.376, 0.3516, 0.1404], ["La", 0.5757, 0.8762, 0.1776], ["La", 0.7741, 0.4554, 0.8674], ["La", 0.6722, 0.4655, 0.2149], ["La", 0.6013, 0.6739, 0.3976], ["N", 0.7947, 0.2593, 0.811], ["N", 0.8599, 0.6356, 0.8703], ["O", 0.2412, 0.7554, 0.302], ["La", 0.7568, 0.6988, 0.7117], ["O", 0.9677, 0.1004, 0.7073], ["La", 0.3734, 0.6548, 0.1914], ["La", 0.2248, 0.5893, 0.931], ["O", 0.0833, 0.9103, 0.7193], ["O", 0.8401, 0.4722, 0.687], ["O", 0.1321, 0.4455, 0.0257], ["O", 0.5125, 0.2829, 0.7794], ["O", 0.2531, 0.4907, 0.301], ["O", 0.8804, 0.0137, 0.4608], ["La", 0.6652, 0.9345, 0.9146], ["La", 0.3638, 0.3625, 0.7045], ["O", 0.054, 0.1738, 0.9846], ["O", 0.5963, 0.7463, 0.5928], ["O", 0.6795, 0.5204, 0.0291], ["O", 0.2825, 0.2281, 0.0349], ["O", 0.8811, 0.4823, 0.2262], ["N", 0.3076, 0.7081, 0.5347], ["La", 0.884, 0.6349, 0.3897], ["O", 0.03, 0.0008, 0.207], ["La", 0.1363, 0.3389, 0.5077], ["La", 0.9112, 0.276, 0.6534], ["O", 0.4856, 0.4742, 0.5749], ["La", 0.5186, 0.582, 0.9399], ["La", 0.4505, 0.6397, 0.6651], ["La", 0.0394, 0.0904, 0.3855], ["O", 0.5579, 0.0404, 0.791], ["La", 0.1811, 0.0809, 0.6852], ["O", 0.7417, 0.7018, 0.2722], ["O", 0.4858, 0.7357, 0.0528], ["O", 0.4734, 0.7924, 0.3153], ["La", 0.1786, 0.6216, 0.4165], ["N", 0.3187, 0.9703, 0.5954], ["La", 0.9204, 0.929, 0.6252], ["N", 0.9534, 0.7992, 0.0579], ["La", 0.0113, 0.5532, 0.6813], ["O", 0.3736, 0.5288, 0.8107], ["O", 0.4168, 0.2633, 0.3056], ["O", 0.7119, 0.273, 0.2689], ["O", 0.8984, 0.723, 0.5821], ["La", 0.4382, 0.1606, 0.919], ["La", 0.0702, 0.4563, 0.1996], ["La", 0.8452, 0.3502, 0.3747], ["La", 0.6412, 0.1859, 0.6996], ["N", 0.7729, 0.0543, 0.0124], ["La", 0.2318, 0.7949, 0.6912], ["O", 0.8119, 0.8793, 0.7748], ["O", 0.9711, 0.2498, 0.4633], ["O", 0.0296, 0.5124, 0.481], ["La", 0.8189, 0.6692, 0.0764], ["La", 0.9867, 0.7858, 0.8718], ["O", 0.2832, 0.2012, 0.8008], ["La", 0.1493, 0.3018, 0.8988]]}, "structure_after_r2scan": {"lattice_angstrom": [[12.415, 0.496, 0.06], [0.496, 12.327, -0.401], [0.06, -0.401, 12.209]], "sites_fractional": [["La", 0.095, 0.8098, 0.1806], ["La", 0.8293, 0.9721, 0.1636], ["N", 0.4898, 0.0105, 0.0357], ["N", 0.0975, 0.3563, 0.6872], ["La", 0.3598, 0.8641, 0.972], ["O", 0.696, 0.8479, 0.086], ["La", 0.3116, 0.8665, 0.4306], ["O", 0.6376, 0.5467, 0.7853], ["La", 0.1486, 0.1297, 0.1447], ["La", 0.6027, 0.1796, 0.1562], ["O", 0.3672, 0.5141, 0.0506], ["N", 0.3842, 0.8247, 0.7809], ["La", 0.4404, 0.4163, 0.399], ["La", 0.5101, 0.9328, 0.6561], ["O", 0.1404, 0.2917, 0.2478], ["N", 0.5182, 0.5505, 0.2927], ["O", 0.2404, 0.0231, 0.2977], ["La", 0.8972, 0.1118, 0.8966], ["N", 0.3252, 0.3111, 0.5015], ["N", 0.7413, 0.2623, 0.5546], ["La", 0.6758, 0.4448, 0.6048], ["N", 0.6586, 0.0353, 0.2677], ["O", 0.6549, 0.0293, 0.5923], ["N", 0.7407, 0.5141, 0.4441], ["N", 0.1993, 0.7672, 0.0252], ["O", 0.1788, 0.1465, 0.4915], ["N", 0.1157, 0.6731, 0.7773], ["O", 0.0405, 0.6442, 0.2764], ["La", 0.7262, 0.0874, 0.4432], ["O", 0.4916, 0.3004, 0.034], ["La", 0.356, 0.1368, 0.405], ["La", 0.3333, 0.3555, 0.1428], ["La", 0.5454, 0.9003, 0.1946], ["La", 0.7982, 0.4632, 0.8736], ["La", 0.6838, 0.4831, 0.2132], ["La", 0.5951, 0.6772, 0.4143], ["N", 0.8162, 0.2581, 0.8135], ["N", 0.8596, 0.6455, 0.8846], ["O", 0.2381, 0.7473, 0.3001], ["La", 0.7634, 0.7002, 0.7198], ["O", 0.9954, 0.0795, 0.7124], ["La", 0.3861, 0.6531, 0.1946], ["La", 0.222, 0.5938, 0.9272], ["O", 0.1204, 0.9166, 0.5497], ["O", 0.8511, 0.47, 0.6874], ["O", 0.1291, 0.4508, 0.0115], ["O", 0.5108, 0.306, 0.7878], ["O", 0.2699, 0.4883, 0.3024], ["O", 0.8892, 0.9791, 0.4537], ["La", 0.6541, 0.9467, 0.9301], ["La", 0.3535, 0.3616, 0.6852], ["O", 0.0421, 0.1768, 0.9884], ["O", 0.5974, 0.7412, 0.6176], ["O", 0.6809, 0.5038, 0.0259], ["O", 0.2646, 0.2201, 0.0268], ["O", 0.8889, 0.4667, 0.2442], ["N", 0.3069, 0.7067, 0.5499], ["La", 0.8821, 0.6259, 0.3971], ["O", 0.0161, 0.0156, 0.2098], ["La", 0.1387, 0.3313, 0.4632], ["La", 0.9271, 0.2612, 0.6511], ["O", 0.4837, 0.4758, 0.5784], ["La", 0.5156, 0.4597, 0.9285], ["La", 0.4537, 0.6452, 0.6912], ["La", 0.0537, 0.0467, 0.3989], ["O", 0.5565, 0.0545, 0.8018], ["La", 0.2065, 0.0867, 0.6547], ["O", 0.7335, 0.6818, 0.2797], ["O", 0.4645, 0.7594, 0.0749], ["O", 0.4699, 0.8026, 0.3368], ["La", 0.184, 0.622, 0.4167], ["N", 0.3667, 0.0122, 0.5583], ["La", 0.933, 0.9107, 0.6175], ["N", 0.9303, 0.8041, 0.0837], ["La", 0.0194, 0.5417, 0.6733], ["O", 0.3712, 0.5238, 0.8087], ["O", 0.438, 0.255, 0.2726], ["O", 0.7013, 0.3003, 0.2607], ["O", 0.8948, 0.7183, 0.5838], ["La", 0.4274, 0.1617, 0.9152], ["La", 0.0643, 0.4665, 0.1935], ["La", 0.8353, 0.3397, 0.3794], ["La", 0.6575, 0.1877, 0.7224], ["N", 0.7557, 0.0677, 0.0185], ["La", 0.2143, 0.7998, 0.6911], ["O", 0.835, 0.8765, 0.7855], ["O", 0.9731, 0.2254, 0.4467], ["O", 0.0419, 0.5107, 0.4725], ["La", 0.7958, 0.689, 0.0868], ["La", 0.9798, 0.7811, 0.8968], ["O", 0.2864, 0.2061, 0.7871], ["La", 0.1367, 0.2929, 0.8916]]}, "run_times": ["r²SCAN and HSE06 on the channel's crystal in our DFT code (8 atoms): 8 s on 16 vCPUs (Intel Xeon).", "melt, quench and vibrations of the glass with PET-MAD, 6 runs (92 atoms): 809 to 1,671 s each on 4 vCPUs (AMD EPYC, Intel Xeon).", "r²SCAN relaxation of the glass in our DFT code, 6 runs (92 atoms): 412 to 1,314 s each on 16 vCPUs (AMD EPYC).", "levels of the glass in our DFT code, once with HSE06 and twice with dielectric-dependent PBE0, 6 runs (92 atoms): 327 to 481 s each on 16 vCPUs (AMD EPYC).", "melt and quench of the insulator on the channel with PET-MAD, 10 runs (266 atoms): 632 to 1,019 s each on 16 vCPUs (AMD EPYC, Intel Xeon).", "r²SCAN relaxation of the stack in our DFT code, 10 runs (362 atoms): 294 to 663 s each on 16 vCPUs (AMD EPYC, Intel Xeon)."]}